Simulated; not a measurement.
{"formula": "Sr3Ge2", "space_group": "P4/mbm", "property": "orbital make-up of the electronic states", "method": {"name": "r²SCAN, with Löwdin's projections of the states", "program": "our DFT code", "known_error": "In our tests on 61 crystals, our DFT code and VASP agreed within 0.05 eV on a centre and 1 point on a share nine times in ten, but another choice of orbitals often changes a share by 10 to 60% of itself, and typically moves a centre by 0.1 eV, or by 0.3 for an early metal's d and 0.7 for a metal's p."}, "notes": ["Our DFT code projects the states on free atoms' orbitals, made orthogonal by Löwdin's method, and our own script averages over energy, so counts and shares are approximate."], "caution": "Some of these results are doubtful; see the notes after them.", "structure": {"cell": {"a": 8.199, "c": 4.806}, "sites": [["Sr", "2a", 0, 0, 0], ["Sr", "4h", 0.1694, 0.6694, 0.5], ["Ge", "4g", 0.3898, 0.8898, 0]], "relaxed_in": "r²SCAN", "starting_structure": "a calculated one from the Alexandria database"}, "values": {"filled_shells": null, "shares_at_the_fermi_level_percent": null}, "ground_state": {"method": "r²SCAN", "program": "our DFT code", "energy_above_hull_meV_per_atom": 90, "magnetic_order": "ferrimagnetic", "kind_of_order_is_decided_in_this_method": false}, "notes_on_the_results": {"notes": ["A run for this analysis departs from the ground state's: a moment differs by 0.25 μB. So one of the two isn't converged, or they are in different states. For that reason its figures, which follow, don't count as the crystal's values. Filled states per atom, of the shells that this analysis covers, with their centre, and in brackets their mean energies around the 10% and the 90% mark: Ge 4s, 1.7 electrons at −7.76 eV (−9.15 to −5.24); Ge 4p, 3.8 electrons at −1.54 eV (−3.53 to −0.32). Energies are from the Fermi level, and states are counted down to −17 eV. A shell may have gaps between its marks, and a little weight in a distant band can pull either one far out.", "A run for this analysis departs from the ground state's: a moment differs by 0.25 μB. So one of the two isn't converged, or they are in different states. For that reason its figures, which follow, don't count as the crystal's values. States at the Fermi level, per eV and per atom of each element: Sr 4d 0.622, Ge 4s 0.005 and Ge 4p 0.808. So the states there are 49% Sr 4d, 43% Ge 4p and 8% in other orbitals. The d shell of Sr is wide enough to take in part of its neighbours' states, so its share can be too high. All the states, of both spins, per eV and atom: 0.757 at the Fermi level. Below it they average 0.768 over 0.3 eV and 0.736 over 1.5 eV, and above it 0.987 and 0.493. Within 1.5 eV of the Fermi level, and averaged over about 0.1 eV, that density is highest (1.20) at the upper end of that range. It is lowest (0.006) at +0.75 eV.", "The remaining notes are on the crystal's structure and ground state.", "The magnetic order is undecided, since a rougher run with opposed spins, which are slight within the atomic spheres, ended near or below parallel spins and wasn't followed up. DFT often gives a metal weak moments that the real one lacks, so this one's may not be real."]}, "run_times": {"this_property": ["Our DFT code, r²SCAN single point with density of states, 8 runs (10 atoms, 896-point k-mesh for the density of states, spin-polarised): from 73 s (200 k-points) to 2.0 min (539 k-points) on 16 vCPUs, summing to 12 min.", "Of these, the runs added for the analysis of the shells (methods run: r²SCAN) used 95 vCPU-minutes.", "Of these, the runs added for the analysis of the Fermi level (methods run: r²SCAN) used 1.7 vCPU-hours.", "A calculation may also rest on runs that weren't added for it."]}}